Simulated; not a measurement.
{"formula": "CsNaCeCl6", "space_group": "P-31c", "property": "electric field gradients and quadrupole couplings", "method": {"name": "r²SCAN+rVV10", "program": "dft", "known_error": "In our tests on 74 crystals, 83 quadrupole couplings of various elements lay typically 10% from the measured ones, and within 25% four times in five, though small ones can be far off."}, "notes": ["The gradients are for atoms at rest. Vzz is the tensor's principal value of largest size. A coupling is the size of eQVzz/h, for the isotope's tabulated quadrupole moment Q (Stone, IAEA, INDC(NDS)-0833, 2021).", "Spin–orbit coupling is left out, which can move the gradients at and beside Ce. In our tests it moved some heavy elements' by next to nothing, and Bi's in Bi₂Se₃ by over half.", "The remaining notes are on the crystal's structure and ground state.", "The gap of a halide in r²SCAN+rVV10 is typically 25 to 35% too narrow, by our tests."], "values": {"sites": {"Cs": {"Vzz_1e21_V_per_m2": -2.99, "asymmetry": 0.0, "isotope": "133Cs", "quadrupole_coupling_size_MHz": 0.248, "highest_NQR_line_MHz": 0.053}, "Na": {"Vzz_1e21_V_per_m2": 0.052, "asymmetry": 0.0, "isotope": "23Na", "quadrupole_coupling_size_MHz": 0.13, "highest_NQR_line_MHz": 0.065}, "Ce": {"Vzz_1e21_V_per_m2": -1.27, "asymmetry": 0.0}, "Cl": {"Vzz_1e21_V_per_m2": 3.77, "asymmetry": 0.25, "Vzz_axis": "towards a neighbouring Ce", "isotope": "35Cl", "quadrupole_coupling_size_MHz": 7.44, "highest_NQR_line_MHz": 3.76}}}, "structure": {"cell": {"a": 7.056, "c": 14.892}, "sites": [["Cs", "2b", 0, 0, 0], ["Na", "2c", "1/3", "2/3", 0.25], ["Ce", "2d", "2/3", "1/3", 0.25], ["Cl", "12i", 0.0148, 0.3809, 0.6474]], "relaxed_in": "r²SCAN+rVV10", "starting_structure": "a calculated one from the Alexandria database"}, "ground_state": {"method": "r²SCAN+rVV10", "program": "dft", "energy_above_hull_meV_per_atom": 44, "magnetic_order": "none"}, "notes_on_the_results": {"notes": ["By Löwdin's projections, Cl's p orbital along the axis of Vzz holds 1.73 electrons, and the two across it 1.85 each on average. These counts move charge from anions to cations, so they compare only between sites with like neighbours, and to about 0.03 electron. In our tests an imbalance of under 0.2 electron followed the gradient poorly."]}, "run_times": {"this_property": ["r²SCAN+rVV10 single point with electric field gradients (18 atoms, 75 k-points): 16 s on 16 vCPUs (AMD EPYC).", "r²SCAN+rVV10 single point (18 atoms, 75 k-points): 24 s on 16 vCPUs (AMD EPYC).", "Together these used 11 vCPU-minutes."]}}